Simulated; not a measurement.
{"formula": "ZnAl2Se4", "space_group": "I-4", "property": "point defect", "of": {"defect": "Se on Zn's site"}, "method": {"name": "HSE06 supercell at one k-point, with the atoms held where r²SCAN left them after a search in PBEsol, and corrected for its size", "program": "VASP 6.6.1, with our DFT code for the band gap and the permittivities, and pydefect 0.10.1 for the correction"}, "notes": ["Charges from +4 to −2 were calculated, in a supercell of 56 atoms whose images lie 11.1 Å apart. There, at one mean-value k-point, away from Γ, VASP relaxed 24 defect structures with PBEsol, and then, with r²SCAN, the best at each charge that the defect held. A relaxation stops, often at its first step in the second functional, once it is predicted to gain under 4 meV more in the first or 8 meV in the second, and that gain is counted. One that runs out of steps may have up to 50 meV left. The size correction (after Kumagai and Oba) uses a static permittivity of 8.3 to 8.4 by axis.", "Only the nearest neighbours are listed, so longer bonds may be left out.", "The remaining notes are on the crystal's structure and ground state.", "The gap in r²SCAN is typically 20 to 30% too narrow, by our tests."], "caution": "Some of these results are doubtful; see the notes after them.", "values": {"host_band_gap_eV": 3.3, "stable_charges": [2, 1, 0, -2], "further_charges_may_be_stable": true, "transition_levels": [{"charges": "+2/+1", "above_valence_band_eV": 0.26, "below_conduction_band_eV": 3.04}, {"charges": "+1/0", "above_valence_band_eV": 0.73, "below_conduction_band_eV": 2.56}, {"charges": "0/-2", "above_valence_band_eV": 2.06, "below_conduction_band_eV": 1.24}]}, "structure": {"cell": {"a": 5.571, "c": 10.909}, "sites": [["Zn", "2a", 0, 0, 0], ["Al", "2b", 0, 0, 0.5], ["Al", "2c", 0, 0.5, 0.25], ["Se", "8g", 0.2385, 0.2511, 0.6313]], "relaxed_in": "r²SCAN", "starting_structure": "a measured one from the Crystallography Open Database"}, "ground_state": {"method": "r²SCAN", "program": "our DFT code", "energy_above_hull_meV_per_atom": 0, "magnetic_order": "none"}, "notes_on_the_results": {"notes": ["VASP then ran HSE06 on five of the defect's structures and on the perfect cell, with the atoms held. Those are the states that were stable in r²SCAN or might become so, and the hybrid hasn't tested any other charge. The valence-band top is the perfect cell's highest level, moved by r²SCAN's step from its k-point to the true top, and the gap of 3.3 eV is HSE06's by our DFT code.", "As the Fermi level rises through the gap, the defect's charge goes from +2 to +1, then 0, then −2. (+2/+1) lies 0.26 eV above the valence-band top and 3.04 eV below the conduction-band bottom. (+1/0) lies 0.73 eV above the valence-band top and 2.56 eV below the conduction-band bottom. (0/−2) lies 2.06 eV above the valence-band top and 1.24 eV below the conduction-band bottom. It takes more than one electron at once, but there the charge −1 lies 0.04 eV higher, so near that a negative U isn't shown.", "Counting from the valence-band top, the study from r²SCAN's energies, in the same gap, has (+2/+1) at 0.30 eV; (+1/0) at 0.84 eV; (0/−2) at 2.05 eV.", "At a charge of +2, it has 4 Se at 2.55 to 2.64 Å, where Zn had 4 Se at 2.47 Å. At a charge of +1, with one unpaired electron and 87% of the atoms' spin on two Se, it has 3 Se at 2.51 to 2.63 Å, where Zn had 4 Se at 2.47 Å (of which 1 Se is now 3.10 Å away), and lies 0.6 Å off the site. At a charge of 0, it has 3 Se at 2.50 to 2.62 Å, where Zn had 4 Se at 2.47 Å (of which 1 Se is now 3.43 Å away), and lies 0.9 Å off the site. At a charge of −2, it has 2 Se at 2.48 to 2.80 Å and 2 Al at 2.53 Å, where Zn had 4 Se at 2.47 Å (of which 2 Se are now 3.51 Å away), and lies 1.5 Å off the site, and one Se atom has moved 1.0 Å away from the defect's site.", "That near the valence-band top, and at so high a charge, (+2/+1) may not lie in the gap at all, given the error of the correction for the cell's size.", "In the study in r²SCAN, the last hole at a charge of +2 is bound hardly more deeply, if at all, than one that traps itself in the perfect crystal, which gains 0.16 eV with its self-interaction avoided. So it may belong or pass to the host, and that charge may not be stable. HSE06 often makes so wide a gap too narrow, by a few tenths of an eV or, in the widest, by over 2 eV, so levels may lie further from one edge or both than is given, and one just inside the true gap may be missed.", "The remaining notes are on the crystal's structure and ground state.", "Only estimates put some other structures of this formula higher, so one may still be lower. They rest partly on a stored DFT result in our DFT code's r²SCAN+rVV10, shifted by a fit to the scale of our DFT code's r²SCAN, and partly on a structure that a learned potential relaxed, and DFT didn't."], "on_the_method": {"known_error": "This sort of defect wasn't checked systematically, but donors' levels deeper than 0.1 eV were 0.3 eV from measured ones on average, and anion vacancies' 0.5 eV."}}, "run_times": {"this_property": ["Our DFT code, r²SCAN single point (7 atoms, 4×4×4 k-mesh): 7 s on 4 vCPUs (Intel Xeon 6975P-C).", "Our DFT code, HSE06 single point with band energies (7 atoms, 4×4×4 k-mesh, bands at 2 k-points): 39 s on 16 vCPUs (Intel Xeon).", "Our DFT code, r²SCAN single point with band energies (7 atoms, 128 k-points, bands at 4 k-points): 8 s on 4 vCPUs (Intel Xeon 6975P-C).", "Our DFT code, r²SCAN DFPT Γ-point phonons, permittivity and Born charges with their ground state (7 atoms, 5×5×5 k-mesh, further k-points of its own for the field's response): 28 s on 16 vCPUs (AMD EPYC).", "pydefect, finite-size charge corrections, 27 runs: 1 to 3 s each on 4 vCPUs, summing to 68 s.", "Its runs, timed or not, include those on the perfect crystal, and the semilocal search for the defect's structures."]}}